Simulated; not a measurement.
{"step": "Ga–H + H₂O → Ga–OH + H₂", "site": "a dangling bond on Ga, backed by three N", "place": "0.9 Å into the Al₀.₂₅Ga₀.₇₅N from interface 1, the Ga face, (0001), of Al₀.₂₅Ga₀.₇₅N under Al₂O₃", "stack": "Al₂O₃ on Al₀.₂₅Ga₀.₇₅N(0001)", "series": ["a molecule that takes the H off one passivated site (at H159, a dangling bond on Ga, backed by three N) in a stack of Al₂O₃ on Al₀.₂₅Ga₀.₇₅N(0001), by the molecule", "water at one passivated site (at H159, a dangling bond on Ga, backed by three N) in a stack of Al₂O₃ on Al₀.₂₅Ga₀.₇₅N(0001), by the passivant", "X–H + H₂O → X–OH + H₂ (X is the site's own atom), at the dangling bond that H159 leaves in a stack of Al₂O₃ on Al₀.₂₅Ga₀.₇₅N(0001), and in stacks of the same bonding, by the channel's share of Al"], "model": "The clean cell has 285 atoms and is 11.5 × 11.5 Å in the plane. It repeats 13 Å of Al₀.₂₅Ga₀.₇₅N and 11 Å of amorphous Al₂O₃, with no vacuum. The cell is a periodic stack of 13 Å of Al₀.₂₅Ga₀.₇₅N(0001), at GaN's r²SCAN lattice in the plane, and 11 Å of amorphous Al₂O₃, of about 3.2 g/cm³. The alloy's Al atoms lie at random, while its band edges are those of an ordered crystal. The channel's two faces have 12 N–Al, 10 Ga–O, 4 Al–O, 3 N–H and 1 Ga–H bonds. The film has just enough oxygen to close every shell. The learned potentials NEP89 and PET-MAD melted the film and cooled it over about 110 ps, with restraints that kept the faces' chosen bonds, the layers and a small dipole, and hindered its crystallising. It was chosen from several such quenches for a clean gap and a weak field in the channel, in r²SCAN, as Al₂O₃ on GaN(0001), whose elements were then changed. r²SCAN made and undid 24 defects in it, to let it settle, and relaxed its atoms and its period. A real interface has many local structures, and this is only one model. The disorder of so small a cell leaves a built-in field of about 0.6 V/nm in the film, in HSE06, which shifts its levels with depth. The Al₂O₃ has partly ordered, following the crystal, with its O in five planes, so it is no true glass, though its band edges are taken as the glass's.", "method": "Plane-wave PAW DFT in our DFT code, with waves that fade out about a cutoff of 510 eV and end at 561, the one k-point (¼, ¼, ¼) and 0.01 eV of Gaussian smearing. A model of springs sketched routes for this step, with its possible partners and the sides from which they meet. A learned potential followed those, and proposed 3 routes. The meta-GGA r²SCAN took a single point at each one's top, and relaxed the ends of each, with all atoms free in a fixed lattice. It ran a climbing-image nudged elastic band of five inner images on 2 of them, and the one with about the lowest top is given, with a preference for the named bonds and for low ends. The screened hybrid HSE06 then relaxed that route's ends and band again. The values in the double range-separated hybrid HISS are single points on HSE06's structures. The values in r²SCAN+rVV10 and the GGA RPBE are single points on r²SCAN's structures. The periodic images of each stage's fitted dipole are removed by this study's own model of layered dielectrics. Every functional's start, top and end were solved with a search for lower electronic states. This is one step at one site of one model, and another mechanism can be lower. The energies have no vibrations, tunnelling or temperature.", "known_errors": "Against 10 measured activation energies of H₂'s reaction with dangling bonds and of the H's loss, with zero-point terms, HSE06 was 0.35 eV off on average (16% of their size). That missed our marks, but beat predicting no change between like cases. The others' mean misses were: HISS 0.36 eV (17%), r²SCAN 0.39 eV (18%). At the Si and Ge of a channel, its barriers counted from H₂ in the gas were on average 0.33 eV too low (21%), and its energies to free an H atom 0.48 eV too high (18%). Some of the measured barriers count from H₂ dissolved in the oxide, which could move that first error by 0.1 eV (6%) either way. Those are all in Si, SiGe, SiC or SiO₂, and no other material's, passivant's or step's energy was checked. In 162 cases drawn at random, a wider search from another seed found a top over 0.1 eV lower in r²SCAN for 11, by up to 1.05 eV (65% of its barrier). In 124 cases, VASP's r²SCAN barrier on the same structures differed by 0.01 eV on average (0.9%).", "notes": ["In r²SCAN another route's end, with the products placed otherwise, lies 0.42 eV under this one's, so the barrier from there is that much higher."], "conventions": "The reaction energy is the end's less the start's. Each is this route's own local minimum, with the reactants or the products side by side, and their lowest form can lie well under it. Atoms keep their numbers in the clean stack, but for added ones and the site's own H, which follow those, and z runs across the layers. Each near atom is given in one periodic image, so a bond may cross the cell's edge. An IAO charge is an atom's charge in our DFT code's intrinsic atomic orbitals.", "bonds_in_HSE06": {"broken": ["Ga144–H286", "Al199–H286", "O287–H289"], "formed": ["Al199–O287", "H286–H289"]}, "barrier_eV": {"HSE06": 0.82, "HISS": 0.84, "r²SCAN": 0.77, "r²SCAN+rVV10": 0.77, "RPBE": 0.92}, "reverse_barrier_eV": {"HSE06": 0.82, "HISS": 0.94, "r²SCAN": 0.82, "r²SCAN+rVV10": 0.8, "RPBE": 0.77}, "reaction_energy_eV": {"HSE06": 0.01, "HISS": -0.1, "r²SCAN": -0.05, "r²SCAN+rVV10": -0.03, "RPBE": 0.14}, "eV over the neutral passivated site alone and H₂O in the gas": {"start": {"HSE06": 0.68, "HISS": 0.68, "r²SCAN": 0.43, "r²SCAN+rVV10": 0.16, "RPBE": 1.2}, "top": {"HSE06": 1.5, "HISS": 1.52, "r²SCAN": 1.2, "r²SCAN+rVV10": 0.93, "RPBE": 2.11}, "end": {"HSE06": 0.68, "HISS": 0.58, "r²SCAN": 0.38, "r²SCAN+rVV10": 0.13, "RPBE": 1.34}}, "agreement_of_the_functionals": {"spread_of_the_barrier": "0.15 eV, or 18% of HSE06's barrier", "all_give_the_reaction_energy_one_sign": false}, "paths": {"HSE06": {"distance_along_it_angstrom": [0.0, 1.05, 2.14, 3.21, 4.32, 5.61, 6.57], "uncorrected_energy_eV": [0.0, 0.19, 0.42, 0.82, 0.25, 0.05, 0.01], "lengths_angstrom": {"Ga144–H286": [1.61, 1.72, 2.34, 2.64, 3.01, 3.34, 3.05], "Ga144–O287": [2.24, 2.08, 1.97, 1.89, 1.83, 1.86, 1.86], "Al199–H286": [1.89, 2.57, 2.87, 2.89, 2.81, 2.9, 2.43], "Al199–O287": [3.52, 3.49, 3.26, 3.02, 2.64, 2.01, 1.99], "H286–H289": [2.67, 2.48, 2.08, 1.07, 0.75, 0.74, 0.75], "O287–H289": [0.98, 0.98, 0.97, 1.15, 1.94, 2.01, 2.69]}}, "r²SCAN": {"distance_along_it_angstrom": [0.0, 1.05, 2.09, 3.09, 4.11, 5.39, 6.36], "uncorrected_energy_eV": [0.0, 0.2, 0.44, 0.77, 0.2, 0.01, -0.05], "lengths_angstrom": {"Ga144–H286": [1.6, 1.71, 2.37, 2.63, 2.92, 3.15, 2.96], "Ga144–O287": [2.25, 2.08, 1.97, 1.91, 1.84, 1.87, 1.86], "Al199–H286": [1.88, 2.53, 2.87, 2.9, 2.79, 2.76, 2.43], "Al199–O287": [3.51, 3.45, 3.25, 3.03, 2.78, 2.05, 2.0], "H286–H289": [2.66, 2.38, 2.06, 1.09, 0.75, 0.74, 0.75], "O287–H289": [0.98, 0.98, 0.97, 1.14, 1.9, 2.11, 2.71]}}}, "hydrogen's_vibrations_in_r²SCAN": {"moving_atoms_with_all_others_held": ["H286", "H289"], "harmonic_modes_per_cm": {"start": [685, 834, 1099, 1223, 1885, 3200], "top": ["610i", 727, 904, 1337, 1462, 1746], "end": [295, 448, 488, 883, 1011, 4250]}, "zero_point_energy_to_add_eV": {"barrier": {"H": -0.17, "D": -0.121}, "reverse_barrier": {"H": -0.074, "D": -0.053}, "reaction_energy": {"H": -0.096, "D": -0.068}}}, "rates": {"about": "Estimates as (kT/h) exp(−barrier/kT), with any zero-point term above, and with no entropy or tunnelling. They are for atoms that already lie as at that end, so the supply of a reactant isn't in them. A barrier under 0.15 eV has none, nor has a path with no top between its ends, or an end that is held or that lies over a dip. The isotope ratio is from the harmonic partition functions of the modes above. An error of 0.1 eV is a factor of 18 at 125 °C, and of 6 at 400 °C.", "forward at 125 °C": {"log10_per_second": {"HSE06": 4.7, "HISS": 4.4, "r²SCAN": 5.3, "r²SCAN+rVV10": 5.3, "RPBE": 3.4}, "spread_in_decades": 1.9, "rate_over_that_with_D_for_every_moving_H": 4.5}, "forward at 400 °C": {"log10_per_second": {"HSE06": 8.3, "HISS": 8.1, "r²SCAN": 8.7, "r²SCAN+rVV10": 8.7, "RPBE": 7.5}, "spread_in_decades": 1.2, "rate_over_that_with_D_for_every_moving_H": 2.5}, "reverse at 125 °C": {"log10_per_second": {"HSE06": 3.5, "HISS": 2.0, "r²SCAN": 3.5, "r²SCAN+rVV10": 3.7, "RPBE": 4.1}, "spread_in_decades": 2.1, "rate_over_that_with_D_for_every_moving_H": 2.9}, "reverse at 400 °C": {"log10_per_second": {"HSE06": 7.6, "HISS": 6.7, "r²SCAN": 7.6, "r²SCAN+rVV10": 7.7, "RPBE": 7.9}, "spread_in_decades": 1.2, "rate_over_that_with_D_for_every_moving_H": 2.3}}, "electrons_in_HSE06": {"gap of Al₀.₂₅Ga₀.₇₅N, eV": 3.71, "start": {"iao_charges": {"H286": -0.2, "O287": -0.69, "H288": 0.37, "H289": 0.38, "Ga144": 0.81}, "localised orbitals over the valence edge of Al₀.₂₅Ga₀.₇₅N": [{"eV": -0.02, "spin": "both", "filling": 1.0, "largest_shares": {"H286": 0.27, "N130": 0.22, "O272": 0.05, "Ga144": 0.04}}]}, "top": {"iao_charges": {"H286": -0.25, "O287": -0.67, "H288": 0.39, "H289": 0.29, "Ga144": 0.93}, "localised orbitals over the valence edge of Al₀.₂₅Ga₀.₇₅N": [{"eV": 0.13, "spin": "both", "filling": 1.0, "largest_shares": {"H286": 0.32, "O151": 0.15, "O287": 0.1, "H289": 0.07}}]}, "end": {"iao_charges": {"H286": 0.0, "O287": -0.73, "H288": 0.39, "H289": 0.06, "Ga144": 0.93}}}, "ends_in_HSE06": {"start": [{"atom": "H286", "bonds_angstrom": {"Ga144": 1.607, "Al199": 1.885}, "bond_angles_degrees": [141.2]}, {"atom": "O287", "bonds_angstrom": {"H289": 0.98, "H288": 0.985, "Ga144": 2.242}, "bond_angles_degrees": [107.3, 111.0, 121.1]}, {"atom": "H288", "bonds_angstrom": {"O287": 0.985}}, {"atom": "H289", "bonds_angstrom": {"O287": 0.98}}, {"atom": "Ga144", "bonds_angstrom": {"H286": 1.607, "N135": 1.97, "N126": 2.0, "N130": 2.046, "O287": 2.242}}], "end": [{"atom": "H286", "bonds_angstrom": {"H289": 0.75}}, {"atom": "O287", "bonds_angstrom": {"H288": 0.958, "Ga144": 1.857, "Al199": 1.986}, "bond_angles_degrees": [106.3, 111.6, 132.1]}, {"atom": "H288", "bonds_angstrom": {"O287": 0.958}}, {"atom": "H289", "bonds_angstrom": {"H286": 0.75}}, {"atom": "Ga144", "bonds_angstrom": {"O287": 1.857, "N130": 1.931, "N126": 1.936, "N135": 1.946}, "bond_angles_degrees": [95.4, 100.1, 112.1, 114.5, 116.0, 116.2]}]}, "near_atoms_in_HSE06_angstrom": {"start": {"H289": [-0.54, -1.47, 0.28], "H286": [-0.09, 1.09, -0.37], "O287": [-1.24, -0.8, 0.13], "H288": [-2.1, -1.26, 0.22], "O272": [-0.38, 1.05, 1.9], "Ga144": [-0.78, 0.45, -1.68], "N135": [0.53, -0.85, -2.35], "Al186": [1.07, 0.16, 2.47], "Ga136": [2.3, -0.45, -1.64], "O165": [0.39, -2.82, 0.0], "Al199": [-0.28, 2.51, 0.84], "O176": [0.8, -1.57, 2.29], "O151": [2.53, -1.04, 0.17], "O163": [1.38, 2.82, 0.03], "Ga150": [0.07, -2.65, -1.85], "N130": [-0.34, 2.25, -2.53], "Al271": [-2.04, 0.8, 2.6], "Al275": [1.91, -2.6, 1.15], "Al148": [1.34, 2.67, -1.79], "O160": [-1.78, 3.08, -0.08], "N126": [-2.62, -0.03, -2.3], "O225": [2.83, 0.51, 2.25], "O162": [-3.48, -1.87, -0.09], "Al204": [-0.66, -2.22, 3.03], "O171": [-3.53, 0.08, 2.01], "O232": [-1.72, -3.19, 1.93], "Al147": [-3.1, -1.82, -1.85], "Al211": [-0.54, -4.14, 0.74], "Al230": [3.91, -0.62, 1.34], "Al228": [-4.62, -0.99, 1.07], "Al200": [-3.43, -3.49, 0.89], "Al115": [-0.37, 2.2, -4.39], "N99": [-0.83, 0.45, -4.94], "Ga111": [-2.6, -0.06, -4.29]}, "top, those over 0.1 Å from the start": {"H289": [0.0, 0.0, 0.0], "H286": [0.99, 0.35, -0.18], "O287": [-1.14, -0.03, -0.17], "H288": [-1.69, -0.81, 0.03], "Ga144": [-0.91, 0.35, -2.01], "N135": [0.5, -0.9, -2.44], "Al186": [1.12, 0.21, 2.41], "Ga136": [2.18, -0.41, -1.51], "Al199": [-0.33, 2.65, 0.97], "O151": [2.71, -1.18, 0.19], "N130": [-0.37, 2.16, -2.46], "N126": [-2.74, -0.09, -2.44], "O162": [-3.29, -1.79, -0.11], "Al230": [4.0, -0.66, 1.38], "Al228": [-4.49, -0.96, 1.02], "Al200": [-3.33, -3.43, 0.87], "Ga111": [-2.67, -0.09, -4.39]}, "end, those over 0.1 Å from the start": {"H289": [1.4, 0.01, 0.45], "H286": [1.0, 0.65, 0.44], "O287": [-1.07, 0.9, -0.17], "H288": [-0.92, 0.14, 0.39], "O272": [-0.41, 1.05, 2.1], "Ga144": [-0.86, 0.49, -1.97], "Al199": [-0.52, 2.48, 0.9], "O151": [2.69, -1.14, 0.13], "O163": [1.25, 2.75, 0.03], "Al271": [-2.08, 0.82, 2.7], "O160": [-1.85, 3.34, -0.06], "N126": [-2.67, -0.05, -2.4], "O162": [-3.3, -1.8, -0.1], "Al228": [-4.48, -0.99, 1.02], "Al200": [-3.33, -3.43, 0.87]}}, "other_routes_in_r²SCAN": ["Its top lies 0.00 eV over the given one's."], "run_times": ["r²SCAN relaxation in our DFT code (285 atoms): 55 s on 16 vCPUs (AMD EPYC).", "r²SCAN single point with a search for lower states in our DFT code, 4 runs (285 to 288 atoms): 111 to 265 s each on 16 vCPUs (AMD EPYC, AMD EPYC 9R45, Intel Xeon).", "sketches of the reaction's routes from a model of springs, 2 runs: 5 to 6 s each on 2 vCPUs (AMD EPYC).", "searches for saddles and their ends with a learned potential, and not DFT, 2 runs (288 atoms): 59 to 112 s each on one shared H100.", "r²SCAN single point in our DFT code, 15 runs (288 atoms): 49 to 151 s each on 16 vCPUs (AMD EPYC, AMD EPYC 9755, Intel Xeon).", "r²SCAN relaxation of a reaction's end in our DFT code, 26 runs (288 atoms): 128 to 575 s each on 16 vCPUs (AMD EPYC, AMD EPYC 9755, Intel Xeon).", "r²SCAN elastic band in our DFT code, 7 runs (288 atoms): 1,088 to 5,475 s each on 16 vCPUs (AMD EPYC, AMD EPYC 9755, AMD EPYC 9R45, Intel Xeon).", "HSE06 relaxation in our DFT code (285 atoms): 322 s on 16 vCPUs (AMD EPYC).", "HSE06 single point with a search for lower states in our DFT code (285 atoms): 36 s on one H200.", "HSE06 relaxation of a reaction's end in our DFT code, 2 runs (288 atoms): 373 to 870 s each on 16 vCPUs (Intel Xeon, Intel Xeon Platinum 8488C).", "HSE06 elastic band in our DFT code (288 atoms): 126 s on one H100.", "HSE06 single point with a search for lower states in our DFT code, 3 runs (288 atoms): 857 to 1,525 s each on 32 vCPUs (Intel Xeon).", "HISS single point with a search for lower states in our DFT code, 3 runs (288 atoms): 854 to 943 s each on 32 vCPUs (AMD EPYC, Intel Xeon).", "HISS single point with a search for lower states in our DFT code (285 atoms): 59 s on one H200.", "RPBE single point with a search for lower states in our DFT code, 4 runs (285 to 288 atoms): 128 to 370 s each on 16 vCPUs (AMD EPYC, Intel Xeon).", "r²SCAN+rVV10 single point with a search for lower states in our DFT code, 4 runs (285 to 288 atoms): 195 to 276 s each on 16 vCPUs (AMD EPYC, Intel Xeon).", "r²SCAN displacements of hydrogen in our DFT code, 3 runs (288 atoms): 497 to 1,112 s each on 16 vCPUs (Intel Xeon).", "search of the reaction's routes with the learned potential PET-MAD (288 atoms): 1,348 s on 16 vCPUs (AMD EPYC)."]}